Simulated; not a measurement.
{"formula": "ZrPd3", "space_group": "P6_3/mmc", "property": "relaxed structure and ground state", "method": {"name": "r²SCAN", "program": "ABINIT 10.8.3", "in_general": "The crystal is relaxed with density functional theory in ABINIT, a plane-wave PAW code, using r²SCAN, a meta-GGA functional, with spin. DFT starts from a learned potential's guess (PET-MAD or PET-OMat) where that lies near the starting structure, and from the starting structure too where the guess goes far. A few collinear magnetic orders are tried wherever a moment survives, and the relaxation keeps the starting symmetry unless such an order lowers it. All this is at 0 K, for perfectly ordered crystals, without zero-point energy, spin–orbit coupling, a Hubbard U or long-range dispersion forces. ABINIT's PAW files are the JTH set, which was made with PBE."}, "structure": {"cell": {"a": 5.653, "c": 9.293}, "sites": [["Zr", "2a", 0, 0, 0], ["Zr", "2c", "1/3", "2/3", 0.25], ["Pd", "6g", 0.5, 0, 0], ["Pd", "6h", 0.8306, 0.6612, 0.25]], "relaxed_in": "r²SCAN", "starting_structure": "a measured one from the Crystallography Open Database", "before_relaxation": {"space_group": "P6_3/mmc", "cell": {"a": 5.612, "c": 9.235}, "sites": [["Zr", "2a", 0, 0, 0], ["Zr", "2c", "1/3", "2/3", 0.25], ["Pd", "6g", 0.5, 0, 0], ["Pd", "6h", 0.833, 0.666, 0.25]]}}, "values": {"volume_Å3_per_atom": 16.07, "density_g_per_cm3": 10.6, "formation_energy_eV_per_atom": -0.838, "band_gap_eV": 0.0, "magnetic_order": "none"}, "measured": ["Measured at an unlisted temperature: a = 5.612 Å and c = 9.235 Å (Transactions of the Metallurgical Society of AIME 215, 976, 1959; COD 1523504). The relaxed volume is 2.1% larger. In the measured cell, the relaxed fractional coordinates put every atom within 0.03 Å of its measured place."], "notes_on_the_results": {"notes": ["Relaxed ZrPd₃: space group P6_3/mmc, 16 atoms in the primitive cell, 16.07 Å³ per atom, 10.60 g/cm³", "Neighbours: Zr1 has 12 Pd (6 at 2.83 and 6 at 2.85 Å) [cuboctahedron]. Zr2 has 12 Pd (6 at 2.83 and 6 at 2.84 Å) [anticuboctahedron]. Pd1 has 8 Pd at 2.83 Å and 4 Zr (2 at 2.83 and 2 at 2.84 Å) [cuboctahedron]. Pd2 has 8 Pd (2 at 2.78, 4 at 2.83 and 2 at 2.87 Å) and 4 Zr (2 at 2.83 and 2 at 2.85 Å) [anticuboctahedron].", "Formation energy: −0.838 eV per atom, from ω-Zr (space group P6/mmm, lower in r²SCAN than its usual form) and fcc Pd (space group Fm-3m, ferromagnetic in r²SCAN, unlike the real metal; the moments lower it by about 10 meV per atom).", "Magnetism: no moments. No lower state came from starting with parallel spins.", "Band gap (r²SCAN): none, so it is a metal. Its electrons could fill whole bands, but these overlap the next by at least 1.16 eV. The density of states at the Fermi level, averaged over about 0.1 eV, is 0.20 per eV per atom."]}, "run_times": {"this_calculation": ["ABINIT, r²SCAN single point, 4 runs (16 atoms): from 6.5 min (32 k-points, spin-polarised, light settings) to 27 min (144 k-points, spin-polarised, light settings) on 16 vCPUs, summing to 48 min.", "The learned potential PET-OMat, finite-difference Hessian to precondition DFT's relaxation (16 atoms): 8 s on 4 vCPUs (AMD EPYC).", "ABINIT, r²SCAN relaxation (16 atoms, 108 k-points, 2 steps): 9.5 min on 16 vCPUs (Intel Xeon).", "ABINIT, r²SCAN single point with band energies (16 atoms, 245 k-points, bands at 64 k-points): 44 min on 16 vCPUs (Intel Xeon).", "Together these used 27 vCPU-hours."]}}